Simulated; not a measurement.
{"formula": "Li3Fe(CO3)(PO4)", "space_group": "P2_1/m", "property": "electric field gradients and quadrupole couplings", "method": {"name": "r²SCAN+U (U = 2.5 eV on Fe)", "program": "dft", "known_error": "In our tests on 74 crystals, none a known magnet or with a U, 83 quadrupole couplings lay typically 10% from the measured ones, but small ones can be far off, and in four salts with nearly degenerate d orbitals Fe's Mössbauer splittings were mostly 1.6 to 3 times too large."}, "notes": ["The gradients are for atoms at rest. Vzz is the tensor's principal value of largest size. A coupling is the size of eQVzz/h, for the isotope's tabulated quadrupole moment Q (Stone, IAEA, INDC(NDS)-0833, 2021). A site's number counts its element's sites in the structure's order.", "The gradients are those of the magnetic state, whose order, uneven filling of the orbitals or slight distortion can give a site a gradient or an asymmetry that the structure's symmetry forbids. Where it makes a site's atoms differ, the largest is given. An NQR line leaves out the hyperfine field of that order, which would split it.", "The remaining notes are on the crystal's structure and ground state.", "In our tests on oxides, the gap in r²SCAN with a U missed measured ones by 0.5 eV on average, and was about as often too wide as too narrow.", "r²SCAN+U can choose the wrong magnetic order, or give one to a crystal that really has none."], "caution": "Some of these results are doubtful; see the notes after them.", "structure": {"cell": {"a": 4.96, "b": 6.341, "c": 8.498, "beta": 97.09}, "sites": [["Li", "2e", 0.1964, 0.25, 0.1035], ["Li", "4f", 0.2715, 0.5146, 0.7277], ["Fe", "2e", 0.7872, 0.25, 0.6697], ["C", "2e", 0.6623, 0.25, 0.9629], ["P", "2e", 0.2677, 0.25, 0.4086], ["O", "2e", 0.1683, 0.25, 0.5707], ["O", "2e", 0.4795, 0.25, 0.8396], ["O", "2e", 0.5821, 0.25, 0.4285], ["O", "2e", 0.592, 0.25, 0.1036], ["O", "2e", 0.9115, 0.25, 0.9388], ["O", "4f", 0.1574, 0.0616, 0.3036]], "relaxed_in": "r²SCAN+U (U = 2.5 eV on Fe)", "starting_structure": "a calculated one from the Materials Project"}, "values": {"sites": {"Li1": {"Vzz_1e21_V_per_m2": -0.23, "asymmetry": 0.44, "Vzz_axis": "at 22° to its shortest bond (to O)", "isotope": "7Li", "quadrupole_coupling_size_MHz": 0.227, "highest_NQR_line_MHz": 0.117}, "Li2": {"Vzz_1e21_V_per_m2": 0.11, "asymmetry": 0.64, "Vzz_axis": "at 86° to its shortest bond (to O)", "isotope": "7Li", "quadrupole_coupling_size_MHz": 0.106, "highest_NQR_line_MHz": 0.057}, "Fe": {"Vzz_1e21_V_per_m2": 13.1, "asymmetry": 0.42}, "C": {"Vzz_1e21_V_per_m2": 3.16, "asymmetry": 0.08}, "P": {"Vzz_1e21_V_per_m2": 1.57, "asymmetry": 0.84}, "O1": {"Vzz_1e21_V_per_m2": 8.68, "asymmetry": 0.18, "isotope": "17O", "quadrupole_coupling_size_MHz": 5.37, "highest_NQR_line_MHz": 1.6}, "O2": {"Vzz_1e21_V_per_m2": 11.6, "asymmetry": 0.75, "isotope": "17O", "quadrupole_coupling_size_MHz": 7.16, "highest_NQR_line_MHz": 1.97}, "O3": {"Vzz_1e21_V_per_m2": 8.1, "asymmetry": 0.03, "isotope": "17O", "quadrupole_coupling_size_MHz": 5.01, "highest_NQR_line_MHz": 1.5}, "O4": {"Vzz_1e21_V_per_m2": 12.0, "asymmetry": 0.91, "isotope": "17O", "quadrupole_coupling_size_MHz": 7.45, "highest_NQR_line_MHz": 2.0}, "O5": {"Vzz_1e21_V_per_m2": 11.2, "asymmetry": 0.87, "isotope": "17O", "quadrupole_coupling_size_MHz": 6.94, "highest_NQR_line_MHz": 1.87}, "O6": {"Vzz_1e21_V_per_m2": 8.34, "asymmetry": 0.18, "isotope": "17O", "quadrupole_coupling_size_MHz": 5.16, "highest_NQR_line_MHz": 1.54}}}, "ground_state": {"method": "r²SCAN+U", "program": "dft", "energy_above_hull_meV_per_atom": 51, "magnetic_order": "antiferromagnetic"}, "notes_on_the_results": {"notes": ["Where the asymmetry is near 1, Vzz's sign and axis say little.", "The remaining notes are on the crystal's structure and ground state.", "The electrons with a U may settle in several states, and this is the lowest that a search found in this cell."]}, "run_times": {"this_property": ["r²SCAN+U single point with electric field gradients (52 atoms, 80 k-points, spin-polarised): 34 s on 16 vCPUs (AMD EPYC)."]}}